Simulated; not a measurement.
{"fragment": "H2", "formula": "H2", "covered_by": "Si*, 18 in the cell, or 14.5 a nm²", "face": "tetragonal WSi₂(112)", "about": "Part of a network of reactions for the thermal atomic layer deposition of WSi2 on itself. The slab was cut from the crystal at rev-vdW-DF2's lattice (a = 3.226, c = 7.858 Å), and is 8.4 Å thick, with its lowest 57% of atoms held and Si outermost. In rev-vdW-DF2 it had the lowest surface energy of 19 endings of 9 low-index faces that aren't polar, each in its smallest cell, at chemical potentials midway between those of the film's equilibria with its two neighbouring solids. In rev-vdW-DF2's tests of this slab with Cl, CO and an adatom, a finer k-mesh than the energies' moved an energy of adsorption by up to 0.005 eV (0.3%), a wider cell (where the site was the same) by 0.04 eV (2.4%), and more held layers by 0.09 eV (5.5%), where the percentages are of those energies' mean size. Its outer atoms shift off their symmetric places, in patterns that lie within 0.02 eV a cell of one another. The film is taken to be this form of the crystal, though it may grow in another, or be amorphous.", "method": "Plane-wave PAW DFT in our DFT code. rev-vdW-DF2 made the structures and vibrations, from starts that learned potentials proposed, and r²SCAN+rVV10, optB88-vdW and RPBE are single points on those structures. optB88-vdW is close kin to rev-vdW-DF2, so their agreement shows little. RPBE has no dispersion, so it binds large fragments too weakly, to the slab and to each other. A star marks what is adsorbed. Energies are electronic, with no zero-point energy unless they say so. PET-MAD ran with D3 dispersion. The slab is W24Si60, with its lowest 48 atoms held, in a cell of 1.24 nm² by 27.5 Å, with a dipole correction. Its k-mesh is 2×2 shifted for structures and 3×3 for energies, which are extrapolated from a Gaussian smearing of 0.2 eV. Each energy had a search for lower electronic states. rev-vdW-DF2's also tested for a magnet, and the other methods have spin only where it found one. In a bond or a structure the slab's atoms are marked (s) and the layer's (l), and z is from the slab's highest atom under the layer alone. Atoms count as bonded within 1.22 times the sum of their covalent radii plus 0.1 Å, and hollows of different stacking aren't told apart. Wavenumbers are with the slab held still, so by the reduced mass the stretch of a bond to one of its atoms is too low, by up to about half where that atom is much the lighter. The layer is held still too, so the stretch of a heavy atom's bond to one of its light atoms can be several times too low. The layer serves as the surface. Its atoms stay near their places in the lowest arrangement found in which all touch the slab, and none of the slab's moves by over about 1.8 Å. Each energy is taken against that layer alone. Whatever the equation names is added to the whole layer. Whether such a layer would form, or last at a process's temperature, isn't tested here.", "the_layer_alone_in_rev-vdW-DF2": {"copies_by_their_bonds": {"Si to 1 Si": 7, "Si to 2 Si and 1 W": 6, "Si to 2 Si": 2, "Si to 1 Si and 1 W": 1, "Si to 3 Si and 1 W": 1, "Si to 3 Si": 1}, "contacts_of_bonding_length_between_copies": {"Si–Si": 27}, "it_rebuilds_the_face": "It moves atoms of the slab by up to about 1.4 Å."}, "known_errors": ["Against 9 binding energies of H, O and small molecules on Ru, Rh and Ir, derived from measurements, the mean absolute error was 0.33 eV (29% of the mean size) in rev-vdW-DF2, 0.49 (43%) in r²SCAN+rVV10, 0.33 (29%) in optB88-vdW and 0.29 (25%) in RPBE. In rev-vdW-DF2, all of them were too strong. RPBE's error is mostly that of NH₃ and two alkanes, which it binds too weakly or not at all. In rev-vdW-DF2, 7 differences between them of over 0.2 eV (0.61 on average) were 25% off, and 100% had the right sign. So rev-vdW-DF2 missed our pass mark (0.2 eV and 25%, with differences under 50% off and 85% right in sign). Trends between faces are barely tested. No measured case had a halogen, a precursor or a large ligand, or was on Mo or a compound.", "That check is of clean faces. Among spectators only two values were checked, water's binding among O on Ru and CO's barrier to burning among O on Rh (with 0.44 of a layer, against the measured 0.5), and the mean absolute error was 0.18 eV (20% of the mean size) in rev-vdW-DF2, 0.33 (37%) in r²SCAN+rVV10, 0.18 (21%) in optB88-vdW and 0.27 (30%) in RPBE. These are too few for a pass.", "A lower arrangement may exist. A fragment that is no step's reactant has seldom had such a start.", "Of 161 random states and tops on covered faces, a search twice as long from another seed found one lower by over 0.1 eV for 29 (18%), by 1.12 eV at most, and only a higher one for 25. It found one for 1 of the 2 that had none.", "In 14 random cases with no spin in the narrower cells, VASP's r²SCAN+rVV10 gave the saddles' heights over their two ends within 0.008 eV of this program's on average (1.0% of their mean size), and 0.04 eV at worst."], "search": "The learned potential PET-MAD relaxed 40 starts, and then 16 changes to the lowest. The starts brought the free molecule down onto the layer, so a lower form may lie behind a barrier. Another learned potential relaxed the lowest again, with more starts. DFT relaxed 6 of the proposed structures. The given state is from one that was taken from the path of a step.", "reaction": "H2(g) → H2*", "its_energy_eV": {"clean": {"rev-vdW-DF2": -0.06, "r²SCAN+rVV10": -0.06, "optB88-vdW": -0.08, "RPBE": 0.02}}, "in_rev-vdW-DF2": {"bonded": "no bond to the slab", "bonded_on_the_clean_face": "no bond to the slab", "bonds_to_the_slab_Å": "none, and the nearest contact is 3.49 Å", "own_bonds_Å": {"H1–H2": 0.75}, "bader_charge_e": -0.01, "bader_charges_e": {"H1": -0.01, "H2": -0.0}, "work_function_eV": {"the_layer_alone": 4.77, "with_it": 4.81}, "wavenumbers_cm-1": "44i 51 79 107 126 4262", "structure_Å": "H1 0.00 0.00 4.09; H2 0.53 -0.01 4.62"}, "doubts": ["Some of these results are doubtful; see the notes after them."], "notes_on_the_results": {"doubts": ["H2* moves distant atoms of the slab or the layer by up to 0.44 Å, so its energy may include a change of the face itself.", "In rev-vdW-DF2 3 of 6 starts of H2* didn't stay as they were. The lowest of those moved an atom of the surface by 1.7 Å, 0.31 eV above the given state."]}, "run_times": ["a search for a fragment's layers with the learned potential PET-MAD (113 atoms): 3,032 s on 16 vCPUs (AMD EPYC).", "anneals by molecular dynamics, and relaxations with a learned potential, and not DFT (102 atoms): 103 s on one shared H100.", "relaxations with a learned potential, and not DFT, 2 runs (102 to 104 atoms): 2 to 3 s each on one shared H100.", "rev-vdW-DF2 relaxation of a slab in our DFT code, 11 runs (102 to 104 atoms): 35 to 385 s each on 16 vCPUs (AMD EPYC, Intel Xeon).", "rev-vdW-DF2 single point on a slab in our DFT code, with a search for lower electronic states, 4 runs (102 to 104 atoms): 28 to 392 s each on 16 vCPUs (AMD EPYC, Intel Xeon).", "a search for a fragment's poses with the learned potential PET-MAD (104 atoms): 265 s on 16 vCPUs (Intel Xeon).", "r²SCAN+rVV10 single point on a slab in our DFT code, with a search for lower electronic states, 2 runs (102 to 104 atoms): 123 to 154 s each on 16 vCPUs (AMD EPYC).", "optB88-vdW single point on a slab in our DFT code, with a search for lower electronic states, 2 runs (102 to 104 atoms): 45 to 93 s each on 16 vCPUs (AMD EPYC, Intel Xeon).", "RPBE single point on a slab in our DFT code, with a search for lower electronic states, 2 runs (102 to 104 atoms): 51 to 59 s each on 16 vCPUs (AMD EPYC, Intel Xeon).", "rev-vdW-DF2 force constants of an adsorbate by finite differences in our DFT code (104 atoms): 170 s on 16 vCPUs (AMD EPYC)."]}